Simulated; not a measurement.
{"formula": "LiCa2C3H", "space_group": "P4/mbm", "property": "point defect", "of": {"defect": "Si on C's site", "site": ["C", "4g", 0.3624, 0.8624, 0]}, "method": {"name": "r²SCAN supercell at one k-point, searched from several starting structures in PBEsol, corrected for its size, and set against HSE06's band edges", "program": "VASP 6.6.1, with our DFT code for the band edges and the permittivity, and pydefect 0.10.1 for the correction"}, "notes": ["H₂ is taken as no richer than at 1000 K and 1 bar, and all else is at 0 K.", "An electron that might trap itself beside it wasn't sought. Only the nearest neighbours are listed, so longer bonds may be left out.", "The remaining notes are on the crystal's structure and ground state.", "The gap in r²SCAN is typically 20 to 30% too narrow, by our tests."], "caution": "Some of these results are doubtful; see the notes after them.", "structure": {"cell": {"a": 6.792, "c": 3.75}, "sites": [["Li", "2a", 0, 0, 0], ["Ca", "4h", 0.1815, 0.6815, 0.5], ["C", "2d", 0, 0.5, 0], ["C", "4g", 0.3624, 0.8624, 0], ["H", "2b", 0, 0, 0.5]], "relaxed_in": "r²SCAN", "starting_structure": "a measured one from the Crystallography Open Database"}, "values": {"host_band_gap_eV": 2.0, "stable_charges": [0], "transition_levels": [], "formation_energy_with_fermi_level_at_valence_band_top_eV": {"+1": 1.97, "0": 1.79}, "formation_energy_with_fermi_level_in_mid_gap_eV": 1.79, "growth_for_these_energies": {"favours_the_defect": "most", "chemical_potentials_from_elements_at_0_K_eV": {"Si": -0.51, "C": -0.09}, "in_equilibrium_with": ["solid LiH from the Materials Project", "solid SiC from the Materials Project", "solid CaSi from the Materials Project"]}}, "ground_state": {"method": "r²SCAN", "program": "our DFT code", "energy_above_hull_meV_per_atom": 0, "magnetic_order": "none"}, "notes_on_the_results": {"notes": ["Charges from +2 to −2 were calculated, in a supercell of 56 atoms whose images lie 9.6 Å apart. There, at one mean-value k-point, away from Γ, VASP relaxed 15 defect structures with PBEsol, and then, with r²SCAN, the best at each charge that the defect held. A relaxation stops, often at its first step in the second functional, once it is predicted to gain under 4 meV more in the first or 8 meV in the second, and that gain is counted. One that runs out of steps may have up to 50 meV left. The size correction (after Kumagai and Oba) uses a static permittivity of 13 to 45 by axis. Of two sites it is on the one that is lowest at a charge of 0, by 2.56 eV in PBEsol. Its other charges were started only there, and on another site its levels may differ.", "Aligned by the mean electrostatic potential, HSE06's valence-band top lies 0.23 eV below r²SCAN's, and its conduction-band bottom 0.19 eV above r²SCAN's, whose gap is 1.57 eV with the supercell's settings. Unless it is said below, a deep level stays put while those edges move, so its depth changes by that edge's shift.", "The defect is neutral at every Fermi level, with no level in the gap. No positive state was found to be stable in the gap (though the crossing (+1/0) lies only 0.18 eV inside the valence band).", "At a charge of 0, it has 1 C at 1.74 Å, where C had 1 C at 1.32 Å.", "With the Fermi level at the valence-band top, the formation energy is 2.91 eV at a charge of +2. By these runs that charge is never stable, and in a larger cell the defect may not keep it."], "on_the_method": {"known_error": "This sort of defect wasn't checked systematically, but donors' levels deeper than 0.1 eV were 0.4 eV from measured ones on average, and anion vacancies' 0.6 eV; formation energies were 0.5 eV off for Schottky and Frenkel pairs, nearly all in halides, and a like calculation of neutral oxygen vacancies was 0.8 eV off."}}, "run_times": {"this_property": ["Our DFT code, r²SCAN single point (14 atoms, 48 k-points): 9 s on 4 vCPUs (Intel Xeon).", "Our DFT code, HSE06 single point with band energies (14 atoms, 54 k-points, bands at 4 k-points): 40 s on 16 vCPUs (Intel Xeon).", "Our DFT code, r²SCAN single point with band energies (14 atoms, 108 k-points, bands at 4 k-points): 13 s on 4 vCPUs (Intel Xeon).", "Our DFT code, r²SCAN DFPT Γ-point phonons, permittivity and Born charges with their ground state (14 atoms, 80 k-points, further k-points of its own for the field's response): 19 s on 16 vCPUs (AMD EPYC).", "Our DFT code, r²SCAN DFPT Γ-point phonons with their ground state (14 atoms, 350 k-points): 35 s on 16 vCPUs (AMD EPYC).", "pydefect, finite-size charge corrections, 13 runs: 2 to 3 s each on 4 vCPUs (AMD EPYC), summing to 29 s.", "Its runs, timed or not, include those on the perfect crystal, and any on an element, but not those behind its hull of competing phases."]}}